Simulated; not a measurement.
{"material": "amorphous SiO₂/largely crystalline HfO₂ with an oxide layer of 75% Li and 25% Al", "family": "dipole layers between amorphous silica and largely crystalline hafnia", "design": {"dopant": "Al", "codopant": "Li", "share": 75}, "added_cations_1e14_per_cm2": {"Al": 1.81, "Li": 5.44}, "method": "Learned potentials made this structure. NEP89 quenched the two films, and PET-MAD relaxed them, and then, with every mass set to 25 u, melted the middle of the stack at 5000 K, held it at 3200 K for 4.5 ps, cooled it to 1400 K in 9 ps and then to 100 K, and relaxed it. r²SCAN at 500 eV (PAW, Γ point, dipole correction) then relaxed it for up to 12 steps, towards 0.12 eV/Å. Atoms tagged 0 stayed where the potentials put them, and those tagged 2 moved as one body. The undoped stacks' and crystalline oxides' values were calculated beforehand in the DFT code, with the same PAW files. A threshold shift is the vacuum step of a blank, which is the same stack with a layer of HfO₂, less this stack's.", "check_against_measurements": "This method missed its check: for six elements, differences between mean shifts were 0.32 V off, where 0.25 was allowed and predicting no change gives 0.44. That supports a large change's direction, and not its size. The other quantities are unchecked. Measured with Al alone, in other stacks: +40 mV for each 10¹⁴/cm² (Suarez-Segovia et al., IEEE Electron Device Letters), and +0.12 V for 0.56 nm of its oxide (Zheng et al., IEEE Transactions on Electron Devices, 2022). No measured shift was compared for Li.", "limits": "There is no silicon channel, gate metal or fixed charge, and the layer was put at the interface by hand. The potentials have no explicit long-range electrostatics. PET-MAD's energies favour large dipoles more than r²SCAN's do, so it probably exaggerates differences between layers. The slab's free faces can set its gap. The melt's height is fixed by an assumed volume for each oxide, which the added thickness mostly repeats.", "note": "This is one small glass. Its step scatters from glass to glass by 0.6 to 1.2 V, depending on the layer, so only the mean of many is a prediction. A state's shares are as the DFT code divides it among the atoms, and another division would give other shares.", "zero_of_the_shifts": "The blank only adds HfO₂ to HfO₂, which should shift nothing, yet its vacuum step lies 0.26 ± 0.05 V from that of the stack with no layer, for an unknown cause. So the zero of these shifts is unsure by about that much, and those from the blank were mostly more negative than the measured ones.", "threshold_shift_of_all_cells_V": {"mean": -0.633, "standard_error": 0.081, "cells": 126, "mean_from_the_stack_with_no_layer": -0.372}, "r2SCAN": {"vacuum_step_hafnia_less_silica_eV": -0.851, "slab_gap_eV": 3.846, "highest_filled_state_shares": {"O": 0.93, "Si": 0.04, "Hf": 0.01, "Li": 0.02, "Al": 0.0}, "lowest_empty_state_shares": {"O": 0.4, "Si": 0.0, "Hf": 0.6, "Li": 0.0, "Al": 0.0}, "threshold_shift_V": -0.776, "largest_force_left_eV_per_angstrom": 0.072, "dopants": {"Al": {"effective_coordination_number": 4.32, "oxygen_bond_angstrom": 1.811, "share_of_its_oxygens_on_Si": 0.5, "share_of_its_oxygens_on_Hf": 0.62}, "Li": {"effective_coordination_number": 3.13, "oxygen_bond_angstrom": 1.933, "share_of_its_oxygens_on_Si": 0.88, "share_of_its_oxygens_on_Hf": 0.25}}, "Si_O_Si_bridges": 43, "oxygens_on_one_Si": 10, "O_O_bonds": 0}, "structure_from_the_learned_potentials": {"cell_angstrom": [10.5, 10.5, 28.0], "elements": "O O O Si O Si Si Si O O O O O O Si O Si Si O O O O O O Si O Si O O Si Si Si O Si O O O Si Si O O O O O O O O Si O O O Si O Si O O O O O O Si O Si O Si O Si O Si O Si O O O O O O O Hf O O O O O O Hf Hf Hf O Hf O Hf O O Hf O O O O O O O O O O Hf O O Hf O O O O Hf O Hf Hf O O O O Hf O Hf O O Hf O O O Hf Hf O O Hf Hf Hf Hf O Hf Hf O O Hf O O Li Li Li Li O Li O O Al O Li Al", "tags": "10100011111111100111100011000101010111110011101110101110000000100111000011211211212212221111122212121121122211221111222221211221111121222221222111111111111111", "positions_angstrom": [[5.02, 8.008, 11.722], [4.009, 0.845, 6.008], [0.288, 0.28, 11.258], [4.506, 9.771, 6.123], [3.148, 3.468, 6.475], [2.521, 4.906, 7.072], [3.051, 5.041, 10.033], [9.24, 2.908, 9.503], [4.913, 0.288, 14.94], [9.344, 5.825, 11.519], [8.089, 0.842, 11.05], [8.364, 7.715, 13.043], [1.52, 5.33, 10.489], [10.078, 8.314, 15.033], [3.957, 0.906, 13.695], [4.399, 2.02, 8.368], [7.486, 9.611, 6.314], [4.061, 2.141, 10.003], [2.41, 0.784, 14.287], [4.27, 2.417, 13.447], [6.415, 9.807, 12.932], [7.993, 0.663, 6.173], [10.472, 0.589, 6.557], [8.596, 8.468, 5.9], [5.331, 9.598, 11.752], [6.901, 6.275, 11.112], [9.773, 7.464, 6.456], [3.448, 8.718, 5.412], [9.188, 4.302, 8.585], [1.279, 2.038, 14.178], [3.411, 1.947, 7.07], [7.978, 6.301, 12.413], [0.634, 7.739, 5.566], [1.152, 1.634, 11.08], [2.069, 1.305, 7.728], [0.095, 1.23, 15.017], [9.25, 10.037, 13.023], [9.257, 10.289, 11.413], [0.541, 6.335, 11.42], [7.944, 3.257, 10.438], [2.666, 6.396, 6.364], [0.243, 10.16, 8.953], [9.007, 9.037, 10.382], [3.53, 3.581, 10.453], [2.653, 1.325, 10.447], [9.349, 5.873, 6.383], [5.714, 9.803, 10.128], [8.89, 8.835, 14.074], [0.61, 7.675, 10.433], [8.902, 1.745, 8.451], [5.555, 1.942, 10.675], [9.834, 4.478, 7.096], [4.193, 5.939, 10.716], [7.068, 2.119, 11.326], [0.189, 2.635, 10.153], [1.863, 9.152, 7.252], [10.144, 7.732, 8.033], [6.03, 9.548, 5.541], [9.42, 3.087, 6.291], [0.948, 4.583, 7.245], [9.185, 1.55, 6.851], [3.348, 5.159, 8.429], [5.446, 6.91, 10.634], [7.209, 9.273, 7.877], [2.166, 7.961, 6.137], [7.095, 2.4, 12.865], [10.282, 8.629, 9.426], [1.045, 6.44, 12.884], [1.078, 0.036, 7.613], [4.611, 9.432, 7.72], [5.838, 8.989, 8.675], [5.655, 7.423, 9.063], [0.858, 2.751, 17.117], [3.301, 4.334, 18.678], [1.814, 4.36, 22.536], [6.068, 2.518, 16.929], [8.507, 8.055, 18.214], [4.253, 0.851, 22.586], [10.182, 1.127, 17.031], [8.537, 4.372, 18.791], [1.849, 2.613, 20.579], [8.488, 0.655, 18.174], [1.813, 0.86, 22.532], [7.066, 7.854, 22.537], [0.733, 0.892, 18.893], [5.69, 4.354, 21.063], [0.442, 4.356, 21.061], [8.359, 6.103, 22.161], [0.757, 4.445, 18.989], [7.398, 2.586, 18.387], [6.014, 9.605, 16.933], [2.222, 6.102, 18.472], [6.26, 6.057, 16.789], [4.256, 4.353, 22.587], [5.69, 0.852, 21.064], [9.503, 0.856, 22.588], [4.058, 10.417, 12.365], [1.851, 9.604, 20.578], [8.86, 2.761, 16.902], [9.506, 4.355, 22.586], [0.584, 9.671, 16.975], [0.715, 7.822, 18.842], [9.822, 2.608, 20.771], [3.463, 9.528, 16.886], [7.188, 5.596, 13.649], [8.357, 9.603, 22.162], [9.827, 9.608, 20.773], [4.574, 2.603, 20.773], [7.255, 9.615, 18.498], [3.59, 2.572, 16.851], [7.1, 6.105, 20.577], [9.825, 6.105, 20.767], [3.247, 7.879, 18.747], [4.767, 4.283, 17.116], [5.982, 7.79, 18.871], [10.034, 4.38, 17.399], [8.356, 2.605, 22.163], [4.575, 9.602, 20.77], [7.102, 9.599, 20.58], [7.065, 4.357, 22.533], [1.815, 7.854, 22.53], [4.693, 0.834, 17.13], [1.851, 6.102, 20.574], [10.15, 7.688, 17.007], [0.902, 6.05, 16.89], [4.576, 6.102, 20.77], [0.439, 0.858, 21.063], [5.973, 0.85, 18.903], [3.28, 0.808, 18.651], [6.028, 4.375, 18.818], [2.062, 9.597, 18.443], [2.256, 2.594, 18.511], [9.507, 7.853, 22.583], [7.795, 9.507, 15.057], [0.442, 7.854, 21.058], [5.694, 7.852, 21.063], [3.106, 6.102, 22.159], [3.105, 2.604, 22.162], [4.255, 7.852, 22.587], [7.446, 6.102, 18.398], [3.107, 9.601, 22.161], [7.099, 2.603, 20.58], [7.062, 0.853, 22.533], [4.678, 7.874, 17.212], [3.679, 6.125, 16.978], [1.629, 3.506, 14.686], [1.056, 9.877, 14.985], [1.222, 5.227, 14.167], [8.152, 5.236, 10.027], [3.469, 3.708, 14.416], [8.906, 6.01, 16.877], [7.698, 0.783, 13.597], [4.996, 4.639, 15.083], [5.411, 7.754, 15.051], [6.062, 9.388, 14.715], [1.104, 2.261, 12.557], [5.841, 3.336, 13.806], [6.037, 6.055, 14.953]]}, "structure_after_r2SCAN": {"cell_angstrom": [10.5, 10.5, 28.0], "elements": "O O O Si O Si Si Si O O O O O O Si O Si Si O O O O O O Si O Si O O Si Si Si O Si O O O Si Si O O O O O O O O Si O O O Si O Si O O O O O O Si O Si O Si O Si O Si O Si O O O O O O O Hf O O O O O O Hf Hf Hf O Hf O Hf O O Hf O O O O O O O O O O Hf O O Hf O O O O Hf O Hf Hf O O O O Hf O Hf O O Hf O O O Hf Hf O O Hf Hf Hf Hf O Hf Hf O O Hf O O Li Li Li Li O Li O O Al O Li Al", "tags": "10100011111111100111100011000101010111110011101110101110000000100111000011211211212212221111122212121121122211221111222221211221111121222221222111111111111111", "positions_angstrom": [[5.128, 8.004, 11.716], [4.009, 0.845, 6.008], [0.368, 0.352, 11.202], [4.506, 9.771, 6.123], [3.148, 3.468, 6.475], [2.521, 4.906, 7.072], [3.137, 5.036, 10.038], [9.279, 2.909, 9.487], [5.126, 0.462, 14.738], [9.489, 5.86, 11.422], [8.166, 0.88, 10.907], [8.484, 7.784, 12.894], [1.628, 5.356, 10.508], [10.325, 8.401, 14.746], [4.112, 1.042, 13.536], [4.399, 2.02, 8.368], [7.486, 9.611, 6.314], [4.129, 2.136, 9.994], [2.578, 0.97, 14.159], [4.402, 2.537, 13.183], [6.574, 9.853, 12.822], [7.993, 0.663, 6.173], [10.472, 0.589, 6.557], [8.596, 8.468, 5.9], [5.438, 9.599, 11.714], [7.036, 6.325, 11.014], [9.773, 7.464, 6.456], [3.448, 8.718, 5.412], [9.188, 4.302, 8.585], [1.436, 2.216, 14.001], [3.411, 1.947, 7.07], [8.142, 6.35, 12.288], [0.634, 7.739, 5.566], [1.246, 1.683, 10.97], [2.069, 1.305, 7.728], [0.226, 1.365, 14.742], [9.338, 10.138, 12.907], [9.334, 10.351, 11.304], [0.661, 6.383, 11.394], [8.018, 3.3, 10.45], [2.666, 6.396, 6.364], [0.243, 10.16, 8.953], [9.068, 9.032, 10.369], [3.564, 3.562, 10.44], [2.737, 1.291, 10.386], [9.349, 5.873, 6.383], [5.759, 9.818, 10.096], [9.054, 8.893, 13.903], [0.725, 7.706, 10.382], [8.902, 1.745, 8.451], [5.646, 1.966, 10.62], [9.834, 4.478, 7.096], [4.323, 5.884, 10.723], [7.148, 2.128, 11.283], [0.276, 2.658, 10.027], [1.863, 9.152, 7.252], [10.144, 7.732, 8.033], [6.03, 9.548, 5.541], [9.42, 3.087, 6.291], [0.948, 4.583, 7.245], [9.185, 1.55, 6.851], [3.348, 5.159, 8.429], [5.536, 6.904, 10.624], [7.209, 9.273, 7.877], [2.166, 7.961, 6.137], [7.227, 2.379, 12.825], [10.329, 8.62, 9.409], [1.141, 6.56, 12.858], [1.078, 0.036, 7.613], [4.611, 9.432, 7.72], [5.838, 8.989, 8.675], [5.655, 7.423, 9.063], [1.086, 2.82, 16.829], [3.563, 4.453, 18.362], [2.123, 4.475, 22.2], [6.308, 2.648, 16.607], [8.766, 8.174, 17.885], [4.562, 0.966, 22.25], [10.407, 1.21, 16.755], [8.814, 4.483, 18.453], [2.158, 2.729, 20.243], [8.732, 0.765, 17.873], [2.122, 0.975, 22.196], [7.374, 7.97, 22.2], [1.003, 0.985, 18.582], [5.999, 4.469, 20.726], [0.751, 4.472, 20.724], [8.668, 6.218, 21.824], [1.024, 4.577, 18.633], [7.654, 2.713, 18.055], [6.218, 9.719, 16.624], [2.465, 6.21, 18.131], [6.495, 6.12, 16.494], [4.564, 4.468, 22.25], [5.999, 0.968, 20.727], [9.812, 0.971, 22.252], [4.177, 10.448, 12.294], [2.16, 9.72, 20.242], [9.094, 2.864, 16.578], [9.815, 4.47, 22.25], [0.826, 9.784, 16.652], [0.983, 7.915, 18.5], [10.131, 2.723, 20.434], [3.691, 9.637, 16.588], [7.379, 5.619, 13.505], [8.666, 9.718, 21.826], [10.136, 9.723, 20.436], [4.882, 2.718, 20.437], [7.511, 9.719, 18.167], [3.823, 2.687, 16.545], [7.409, 6.221, 20.241], [10.134, 6.221, 20.431], [3.496, 7.99, 18.461], [5.002, 4.394, 16.824], [6.26, 7.907, 18.548], [10.283, 4.473, 17.044], [8.664, 2.72, 21.827], [4.884, 9.717, 20.434], [7.41, 9.715, 20.243], [7.374, 4.472, 22.197], [2.124, 7.969, 22.194], [4.932, 0.973, 16.858], [2.16, 6.217, 20.238], [10.404, 7.79, 16.696], [1.163, 6.152, 16.497], [4.884, 6.218, 20.434], [0.748, 0.974, 20.727], [6.247, 0.967, 18.576], [3.535, 0.925, 18.357], [6.305, 4.484, 18.508], [2.313, 9.714, 18.115], [2.511, 2.71, 18.184], [9.816, 7.968, 22.246], [8.013, 9.553, 14.947], [0.751, 7.969, 20.722], [6.002, 7.967, 20.727], [3.415, 6.217, 21.822], [3.414, 2.72, 21.825], [4.564, 7.967, 22.25], [7.717, 6.208, 18.07], [3.416, 9.717, 21.824], [7.408, 2.718, 20.244], [7.371, 0.969, 22.197], [4.895, 7.992, 16.946], [3.912, 6.25, 16.671], [1.762, 3.696, 14.498], [1.234, 10.008, 14.657], [1.445, 5.546, 14.3], [8.226, 5.242, 9.959], [3.594, 3.901, 14.07], [9.159, 6.124, 16.557], [7.962, 0.893, 13.606], [5.124, 4.767, 14.796], [5.595, 7.86, 14.825], [6.258, 9.51, 14.605], [1.263, 2.407, 12.39], [5.989, 3.405, 13.673], [6.185, 6.163, 14.703]]}, "run_times": ["melt and quench of 2 cells with the learned potential PET-MAD, 64 runs (158 atoms): 1,994 to 8,509 s each on 4 vCPUs (AMD EPYC, Intel Xeon).", "r²SCAN relaxation, 126 runs (158 atoms): 89 to 1,089 s each on 16 vCPUs (AMD EPYC, Intel Xeon).", "HSE06 single point, 4 runs (158 atoms): 384 to 628 s each on 16 vCPUs (AMD EPYC, Intel Xeon)."]}